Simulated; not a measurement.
{"formula": "SrPdAg", "space_group": "Cmcm", "property": "relaxed structure and formation energy", "method": {"name": "r²SCAN", "program": "dft", "known_error": "On alloys and other crystals with few anions or none in our tests, it missed measured formation enthalpies by 0.05 eV per atom and volumes by 1.5% on average. Its competing phases and elements may have used any of our builds. Put on one zero, their energies agreed within 0.13 meV per atom in nine of ten, but about one magnetic run in fifty ended in another state."}, "notes": ["A learned potential took the relaxation's first steps, and DFT finished it. No distortion of lower symmetry was looked for, except any that an order of spins or orbitals brings, so the crystal may be unstable against one.", "The hull is built from a list of measured and predicted phases of these elements, in the same method. Most of those were relaxed by a learned potential and then loosely by DFT, which in a few left the potential's cell as it was.", "In our tests the cohesive energies of 22 transition metals missed by 0.4 eV per atom on average, and a compound carries its elements' errors in proportion.", "The states at the Fermi level are averaged over about 0.1 eV.", "The formation energy is relative to fcc Sr (ferromagnetic in r²SCAN, unlike the real metal; the moments lower that metal by about 8 meV per Sr atom), fcc Pd (ferromagnetic in r²SCAN, unlike the real metal; the moments lower that metal by about 10 meV per Pd atom) and fcc Ag.", "Our list of phases has no other structure of this formula, so none was compared."], "values": {"formation_energy_eV_per_atom": -0.438, "energy_above_hull_meV_per_atom": 36, "cohesive_energy_eV_per_atom": 3.36, "band_gap_eV": 0.0, "states_at_fermi_level_per_eV_per_atom": 0.32, "unenhanced_sommerfeld_coefficient_mJ_per_K2_per_mol_of_atoms": 0.76, "density_g_per_cm3": 7.21, "volume_Å3_per_atom": 23.19, "magnetic_order": "none", "dimensions_of_bonding": 3, "is_polar": false, "nearest_neighbours_Å": {"Pd–Ag": 2.82, "Sr–Pd": 3.0}, "neighbours": {"Sr": "5 Pd (1 at 3.00, 2 at 3.15 and 2 at 3.23 Å), 6 Ag (4 at 3.42 and 2 at 3.50 Å) and 4 Sr at 3.82 Å", "Pd": "4 Ag at 2.82 Å, 5 Sr (1 at 3.00, 2 at 3.15 and 2 at 3.23 Å) and 2 Pd at 3.39 Å", "Ag": "4 Pd at 2.82 Å, 2 Ag at 2.89 Å and 6 Sr (4 at 3.42 and 2 at 3.50 Å)"}, "lowest_mixture_of_other_formulas": [{"formula": "SrAg2", "space_group": "Imma", "share_of_atoms": 0.5, "formation_energy_eV_per_atom": -0.287, "structure_is_from": "the Materials Project"}, {"formula": "SrPd2", "space_group": "Fd-3m", "share_of_atoms": 0.5, "formation_energy_eV_per_atom": -0.661, "structure_is_from": "the Materials Project"}], "energy_above_that_mixture_meV_per_atom": 36}, "structure": {"cell": {"a": 4.52, "b": 10.632, "c": 5.79}, "sites": [["Sr", "4c", 0, 0.3001, 0.25], ["Pd", "4c", 0, 0.5826, 0.25], ["Ag", "4a", 0, 0, 0]], "relaxed_in": "r²SCAN", "before_relaxation": {"source": "a calculated one from the Alexandria database", "space_group": "Cmcm", "cell": {"a": 4.57, "b": 10.704, "c": 5.85}, "sites": [["Sr", "4c", 0, 0.2997, 0.25], ["Pd", "4c", 0, 0.5834, 0.25], ["Ag", "4a", 0, 0, 0]]}}, "notes_on_the_results": {"notes": ["No lower state came from starting with parallel spins."]}, "run_times": {"relaxation_and_ground_state": ["The learned potential PET-MAD, first guess at the structure, which DFT may not use (6 atoms): 11 s on 4 vCPUs (Intel Xeon).", "r²SCAN single point, 5 runs (6 atoms): from 9 s (240 k-points, light settings) to 14 s (672 k-points) on 4 vCPUs (AMD EPYC), summing to 60 s.", "r²SCAN relaxation (6 atoms, 300 k-points, 5 steps): 18 s on 4 vCPUs (AMD EPYC).", "r²SCAN single point with band energies (6 atoms, 320 k-points, bands at 302 k-points): 9 s on 16 vCPUs (AMD EPYC).", "Together these used 8.3 vCPU-minutes."]}}